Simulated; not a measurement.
{"formula": "MgP4", "space_group": "P2_1/c", "property": "point defect", "of": {"defect": "Si on P's site", "site": ["P", "4e", 0.3975, 0.6086, 0.0994]}, "method": {"name": "HSE06 supercell at one k-point, with the atoms held where r²SCAN left them after a search in PBEsol, and corrected for its size", "program": "VASP 6.6.1, with our DFT code for the band gap and the permittivities, and pydefect 0.10.1 for the correction"}, "notes": ["Only the nearest neighbours are listed, so longer bonds may be left out."], "caution": "Some of these results are doubtful; see the notes after them.", "values": {"host_band_gap_eV": 1.2, "stable_charges": [0, -1], "transition_levels": [{"charges": "0/-1", "above_valence_band_eV": null, "below_conduction_band_eV": null}]}, "structure": {"cell": {"a": 5.176, "b": 5.104, "c": 7.56, "beta": 98.76}, "sites": [["Mg", "2a", 0, 0, 0], ["P", "4e", 0.2536, 0.206, 0.7536], ["P", "4e", 0.3975, 0.6086, 0.0994]], "relaxed_in": "r²SCAN", "starting_structure": "a measured one from the Crystallography Open Database"}, "ground_state": {"method": "r²SCAN", "program": "our DFT code", "energy_above_hull_meV_per_atom": 0, "magnetic_order": "none"}, "notes_on_the_results": {"notes": ["Charges from +1 to −1 were calculated, in a supercell of 50 atoms whose images lie 9.8 Å apart. There, at one mean-value k-point, away from Γ, VASP relaxed ten defect structures with PBEsol, and then, with r²SCAN, the best at each charge that the defect held. A relaxation stops, often at its first step in the second functional, once it is predicted to gain under 4 meV more in the first or 8 meV in the second, and that gain is counted. One that runs out of steps may have up to 50 meV left. The size correction (after Kumagai and Oba) uses a static permittivity of 10.6 to 13.1 by axis. Of two sites it is on the one that is lowest at a charge of −1, by 0.82 eV in PBEsol. Its other charges were started only there, and on another site its levels may differ.", "VASP then ran HSE06 on three of the defect's structures and on the perfect cell, with the atoms held. Those are the states that were stable in r²SCAN or might become so, and the hybrid hasn't tested any other charge. The valence-band top is the perfect cell's highest level, moved by r²SCAN's step from its k-point to the true top, and the gap of 1.2 eV is HSE06's by our DFT code.", "A carrier is widely spread in the hybrid. In so small a cell its exchange with itself and the size correction then make its level too deep, so that isn't settled. In our tests such acceptors came out 0.15 to 0.35 eV deeper than measured.", "As the Fermi level rises through the gap, the defect's charge goes from 0 to −1. (0/−1) isn't settled, and came out 0.24 eV above the valence-band top and 0.96 eV below the conduction-band bottom. No positive state was found to be stable in the gap (though the crossing (+1/0) lies only 0.05 eV inside the valence band).", "Counting from the valence-band top, the study from r²SCAN's energies, in the same gap, has (0/−1) at 0.10 eV.", "At a charge of −1, it has 3 P at 2.25 to 2.30 Å, where P had 3 P at 2.18 to 2.26 Å. At a charge of 0, with one unpaired electron and 39% of the atoms' spin on four P and one Si, it has 3 P at 2.24 to 2.29 Å, where P had 3 P at 2.18 to 2.26 Å.", "At a charge of 0 a carrier has a wide orbital, which in so small a cell gains up to 0.13 eV too much by exchange with itself, so it may be bound that much less.", "The remaining notes are on the crystal's structure and ground state.", "At its size, the gap in r²SCAN is typically 20 to 40% too narrow, by our tests, and can be under half the real one."], "on_the_method": {"known_error": "Only two deep acceptors' levels were checked, which were 0.06 and 0.13 eV deeper than measured."}}, "run_times": {"this_property": ["Our DFT code, r²SCAN single point (10 atoms, 48 k-points): 5 s on 4 vCPUs (Intel Xeon 6975P-C).", "Our DFT code, HSE06 single point with band energies (10 atoms, 90 k-points, bands at 1 k-point): 37 s on 16 vCPUs (Intel Xeon).", "Our DFT code, r²SCAN single point with band energies (10 atoms, 96 k-points, bands at 4 k-points): 9 s on 4 vCPUs (Intel Xeon).", "Our DFT code, r²SCAN DFPT Γ-point phonons, permittivity and Born charges with their ground state (10 atoms, 120 k-points, further k-points of its own for the field's response): 48 s on 16 vCPUs (AMD EPYC).", "pydefect, finite-size charge corrections, 13 runs: 2 to 3 s each on 4 vCPUs (AMD EPYC), summing to 31 s.", "Its runs, timed or not, include those on the perfect crystal, and the semilocal search for the defect's structures."]}}